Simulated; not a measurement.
{"formula": "Zr4AlC3", "space_group": "P6_3/mmc", "property": "electric field gradients and quadrupole couplings", "method": {"name": "r²SCAN", "program": "dft", "known_error": "In our tests on 74 crystals, 83 quadrupole couplings of various elements lay typically 10% from the measured ones, and within 25% four times in five, though small ones can be far off."}, "notes": ["The gradients are for atoms at rest. Vzz is the tensor's principal value of largest size. A coupling is the size of eQVzz/h, for the isotope's tabulated quadrupole moment Q (Stone, IAEA, INDC(NDS)-0833, 2021). A site's number counts its element's sites in the structure's order."], "caution": "Some of these results are doubtful; see the notes after them.", "structure": {"cell": {"a": 3.341, "c": 25.3}, "sites": [["Zr", "4e", 0, 0, 0.1562], ["Zr", "4f", "1/3", "2/3", 0.0519], ["Al", "2c", "1/3", "2/3", 0.25], ["C", "2a", 0, 0, 0], ["C", "4f", "1/3", "2/3", 0.61]], "relaxed_in": "r²SCAN", "starting_structure": "a calculated one, made by putting other elements into a structure from the Materials Project or the Crystallography Open Database and relaxing it with the learned potential PET-OMat"}, "values": {"sites": {"Zr1": {"Vzz_1e21_V_per_m2": 5.12, "asymmetry": 0.0, "isotope": "91Zr", "quadrupole_coupling_size_MHz": 21.8, "highest_NQR_line_MHz": 6.53}, "Zr2": {"Vzz_1e21_V_per_m2": 0.01}, "Al": {"Vzz_1e21_V_per_m2": -5.16, "asymmetry": 0.0, "Vzz_axis": "along c", "isotope": "27Al", "quadrupole_coupling_size_MHz": 18.3, "highest_NQR_line_MHz": 5.49}, "C1": {"Vzz_1e21_V_per_m2": 0.6, "asymmetry": 0.0}, "C2": {"Vzz_1e21_V_per_m2": 0.49, "asymmetry": 0.0}}}, "ground_state": {"method": "r²SCAN", "program": "dft", "energy_above_hull_meV_per_atom": 16, "magnetic_order": "none"}, "notes_on_the_results": {"notes": ["By Löwdin's projections, Al's p orbital along the axis of Vzz holds 1.05 electrons, and the two across it 0.66 each on average. These counts move charge from anions to cations, so they compare only between sites with like neighbours, and to about 0.03 electron. In our tests such counts followed large changes of a gradient, but not always those of about 10%.", "At Zr1, Zr2, C1 and C2, a coarser mesh of k-points may change the gradient by up to a quarter, or by 0.04 × 10²¹ V/m² where it is small.", "At Zr2 the asymmetry comes out as 0.00, and 91Zr's coupling and highest NQR line as 0.027 and 0.008 MHz. Only Vzz is given as a value, and it shows only that the gradient is near zero, since in a metal so small a one may be mostly the k-mesh's noise."]}, "run_times": {"this_property": ["r²SCAN single point with electric field gradients (16 atoms, 1,083 k-points): 8 s on 16 vCPUs (AMD EPYC).", "r²SCAN single point with electric field gradients (16 atoms, 450 k-points): 15 s on 4 vCPUs (AMD EPYC).", "r²SCAN single point (16 atoms, 450 k-points): 26 s on 4 vCPUs (AMD EPYC).", "Together these used 4.9 vCPU-minutes."]}}